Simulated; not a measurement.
{"property": "migration barrier of a dopant or an impurity", "host": "InGaZnO4", "host_structure": "ordered crystalline", "guest": "He", "defect": "interstitial He", "charge": 0, "unpaired_electrons": 0, "choice_of_charge": "Only this charge was tried. It needn't be the stable one at a given Fermi level.", "definition": "The highest point of the lowest path that was found on which the guest can travel without end in at least one direction, counted from the defect's lowest form (a form is a relaxed local minimum), at a fixed charge and spin. As for diffusion in equilibrium, the path needn't pass through that form, though a guest that starts there has to get out of it first. The guest may take a host atom's site while that atom stays beside it (within 3.3 Å for the lowest form, unless the path has a lower one, and about 4.6 Å on the way, or 0.3 Å more in the larger cell). It leaves out the energy to form the defect, and any trapping at others.", "method": "Plane-wave PAW DFT in our DFT code, on the host's r²SCAN lattice, with the supercell fixed and all atoms free. Forms were relaxed from many starts and joined by climbing-image elastic bands, in r²SCAN at 420 eV, in 84 sites with one mean-value k-point. The search then went on from its low forms and hops in 252 sites with one mean-value k-point. In all it took 98 relaxations and 55 bands in r²SCAN. r²SCAN's barrier is from single points on the deciding structures, at 520 eV with 2×2×2 k-points. HSE06's adds to each of those the change from r²SCAN to HSE06 in the 84-site cell, where both relaxed the forms and the bands. HSE06 had no search of its own. The barrier has no spin polarisation. Single points at 420 eV, with the searches' k-points, then tested the lowest form and the highest saddle against r²SCAN's triplet and, if that lay under 2.5 eV above, against a start with opposite spins. Warnings about magnetism can come from those. There is no zero-point, thermal, spin–orbit or added dispersion term.", "known_errors": "Against measured barriers of interstitials, r²SCAN missed 13 in covalent semiconductors, mostly silicon, by 0.11 eV on average (at worst 0.75 too low); 5 of H, Li and He in TiO₂, SnO₂ and In₂O₃ by 0.42 eV on average (at worst 1.15 too low); and 10 loosely measured ones, most in nitrides, by 0.43 eV on average (at worst 1.15 too low). HSE06 did about as well. None was of a halogen or in HfO₂, ZrO₂ or Al₂O₃, and a measured barrier can include trapping or be along a harder direction. The search can miss a lower form or path. A second one, with other random starts and twice the effort, moved 3 of 97 barriers by over 0.1 eV. VASP, on the same structures, came within 0.02 eV of 18 r²SCAN barriers of closed-shell defects in hosts with a gap, on average, and 0.11 at worst.", "migration_barrier_eV": {"r2SCAN": 1.15, "HSE06": 1.1}, "r2SCAN_barrier_is_for_travel": "along [0 1 0]", "directions": {"about": "These are r²SCAN's as relaxed, and those by extent count from form A. Directions and planes are in the conventional cell, and stand for their equivalents, which together may span more dimensions than one path does. All but the lowest had a lighter search, and so are upper bounds.", "r2SCAN_barriers_by_extent_of_travel_eV": {"along [0 1 0]": 1.15, "within the (0 0 1) plane": 1.27, "in all three dimensions": 2.61}}, "path": {"about": "Structures and energies here are r²SCAN's as relaxed, before the final single points, and energies count from form A. A letter stands for all of a form's copies by symmetry, and a hop may be taken either way. Up to five of the lowest forms are listed, with those on the path. Other atoms than those named may lie well off their sites.", "forms": {"A": {"r2SCAN_energy_eV": 0.0, "is": "He between the sites. Nearest to the guest are 6 O at 2.18 to 2.37 Å, 2 Zn at 2.19 Å and 1 Ga at 2.26 Å."}, "B": {"r2SCAN_energy_eV": 0.03, "is": "He between the sites. Nearest to the guest are 6 O at 2.20 to 2.23 Å, 4 Zn at 2.33 Å and at least 2 Ga at 2.33 to 2.34 Å."}, "C": {"r2SCAN_energy_eV": 0.06, "is": "He between the sites. Nearest to the guest are 6 O at 2.15 to 2.35 Å, 1 Zn at 2.20 Å and 2 Ga at 2.29 Å."}, "D": {"r2SCAN_energy_eV": 0.45, "is": "He between the sites. Nearest to the guest are 6 O at 2.14 Å, 4 Ga at 2.29 Å and at least 2 Zn at 2.35 Å."}, "E": {"r2SCAN_energy_eV": 1.13, "is": "He between the sites. Nearest to the guest are 4 O at 2.04 to 2.18 Å, 1 In at 2.05 Å, 1 Ga at 2.41 Å and 2 Zn at 2.53 Å."}}, "hops": [{"hop": 1, "between": ["C", "E"], "largest_moves": "He by 1.8 Å", "r2SCAN_energies_along_it_eV": [0.06, 0.38, 0.89, 1.15, 1.13], "is_the_highest": true}], "a_sequence_of_hops_that_repeats": [1, 1], "at_the_highest_saddle": "Nearest to the guest are 3 O at 2.03 to 2.09 Å, 1 In at 2.10 Å, 1 Ga at 2.38 Å, 1 Zn at 2.39 Å and 1 O at 2.49 Å.", "r2SCAN_top_of_the_lowest_path_found_that_passes_through_A_as_relaxed_eV": 1.27}, "r2SCAN_as_relaxed_by_sites_in_the_supercell_eV": {"84": 1.2, "252": 1.15, "84, for the larger cell's form and saddle": 1.19}, "structures": {"about": "The cells are the host's r²SCAN ones. The atoms are those within 4.5 Å of the guest, in Å from it, as r²SCAN relaxed them. The saddle needn't lie beside the lowest form.", "space_group": "P2/m (10)", "conventional_cell_ang": [[5.758, 0.0, 0.0], [0.0, 3.296, 0.0], [-2.003, 0.0, 8.598]], "supercell_ang": [[7.76, 9.887, -8.598], [7.76, -9.887, -8.598], [-9.513, 9.887, -8.598]], "lowest_form": ["He 0.00 0.00 0.00", "O 0.91 -1.69 1.02", "O 0.91 1.69 1.02", "Zn 0.95 -1.70 -0.99", "Zn 0.95 1.70 -0.99", "O -2.01 0.00 0.90", "Ga -1.99 0.00 -1.06", "O -1.06 -1.65 -1.25", "O -1.05 1.65 -1.25", "O 1.95 0.00 -1.34", "In 1.88 0.00 2.02", "In -1.01 -1.66 2.03", "In -1.01 1.66 2.03", "O -0.06 0.00 3.14", "O -1.98 0.00 -3.19", "O 1.03 -1.66 -3.28", "O 1.03 1.66 -3.28", "O 3.80 0.00 0.90", "Ga 3.80 0.00 -1.04", "O -1.96 3.30 0.90", "O -1.96 -3.30 0.90", "Ga -1.96 3.30 -1.04", "Ga -1.96 -3.30 -1.04", "Ga 1.94 0.00 -3.48", "Zn -0.95 1.65 -3.56", "Zn -0.95 -1.65 -3.57", "O -3.84 0.00 -1.36", "O 1.97 3.33 -1.35", "O 1.97 -3.33 -1.35", "In 1.87 -3.31 2.04", "In 1.87 3.31 2.04", "In -3.90 0.00 2.04", "O 2.85 -1.64 3.04", "O 2.85 1.65 3.04"], "highest_saddle": ["He 0.00 0.00 0.00", "O 1.97 0.47 0.12", "O -1.57 -1.24 0.50", "O -0.33 0.41 -2.02", "In -0.68 0.44 1.94", "Ga 1.58 0.44 -1.73", "Zn -1.42 -1.20 -1.50", "O -1.45 1.97 0.50", "O 0.54 -1.22 2.38", "Zn -1.38 2.02 -1.50", "In 2.44 -1.19 1.35", "O 1.45 -2.85 0.26", "In -0.50 -2.85 1.39", "O 0.56 2.09 2.41", "O 2.41 -1.27 -1.94", "O -0.41 -2.84 -1.94", "In 2.45 2.08 1.37", "Ga 1.45 -2.88 -1.68", "O -2.69 0.42 2.60", "O 2.42 2.14 -1.96", "In -3.45 -1.26 1.40", "In -0.47 3.69 1.38", "O 1.46 3.72 0.26", "O -3.39 -1.22 -1.85", "Ga -0.38 0.42 -4.08", "O 1.49 0.43 -3.83", "O -0.41 3.68 -1.93", "In -3.42 2.08 1.37", "O 3.39 0.43 2.56", "O -1.32 -1.22 -3.94", "Ga 1.46 3.74 -1.68", "O -3.36 2.07 -1.83", "O -4.37 0.42 0.27", "O -0.63 0.43 4.34"]}, "warnings_in_any_run_including_those_set_aside": {"cutoff_below_recommended": "The cutoff of 420 eV is below the recommended 700 eV.", "neb_end_point": "The last end point is at least 1.044 eV higher than another geometry on the same side of the energy maximum, so the barrier from this end point is underestimated.", "lost_moment": "An atom or the cell lost its initial magnetic moment."}, "run_times": ["a first look at one charge, with several r²SCAN relaxations side by side, in our DFT code (85 atoms): 201 s on 16 vCPUs (AMD EPYC).", "a stretch of the search, which is many r²SCAN relaxations and elastic bands, in our DFT code, 2 runs (85 to 253 atoms): 4,571 to 4,894 s each on 16 vCPUs (AMD EPYC).", "r²SCAN single point, in our DFT code, 2 runs (85 atoms): 13 to 21 s each on 16 vCPUs (AMD EPYC).", "r²SCAN single point, at the higher cutoff and on the finer mesh, in our DFT code, 5 runs (253 atoms): 294 to 486 s each on 16 vCPUs (AMD EPYC, Intel Xeon).", "relaxations in r²SCAN and then in HSE06, in our DFT code, 3 runs (85 atoms): 150 to 170 s each on 16 vCPUs (AMD EPYC).", "elastic bands in r²SCAN and then in HSE06, with their ends' relaxations, in our DFT code, 2 runs (85 atoms): 482 to 711 s each on 16 vCPUs (AMD EPYC).", "HSE06 single point, in our DFT code (85 atoms): 135 s on 16 vCPUs (AMD EPYC).", "r²SCAN single points that test a closed shell against spin-polarised states, in our DFT code, 3 runs (85 to 253 atoms): 52 to 760 s each on 16 vCPUs (AMD EPYC)."]}